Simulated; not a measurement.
{"formula": "La2YPd9", "space_group": "P4/mmm", "property": "orbital make-up of the electronic states", "method": {"name": "r²SCAN, with Löwdin's projections of the states", "program": "our DFT code", "known_error": "In our tests on 61 crystals, our DFT code and VASP agreed within 0.05 eV on a centre and 1 point on a share nine times in ten, but another choice of orbitals often changes a share by 10 to 60% of itself, and typically moves a centre by 0.1 eV, or by 0.3 for an early metal's d and 0.7 for a metal's p."}, "notes": ["Our DFT code projects the states on free atoms' orbitals, made orthogonal by Löwdin's method, and our own script averages over energy, so counts and shares are approximate.", "A shell's centre is the mean energy of the middle 80% of its filled states, over all its element's atoms, and its marks are the means around their 10% and 90% points. Its count includes its share of the bonds, so a formally empty shell has one too.", "Energies are from the Fermi level, and states are counted down to −12 eV, or −17 for La 5d and Y 4d. A shell may have gaps between its marks, so its centre is a mean and needn't be a level. Weight in a distant band can pull a mark far out, and the centre too.", "Densities of states are of both spins, and are converged to about 5%, except beside narrow peaks and in dips. Those at the Fermi level are averaged over about 0.1 eV, so beside a steep edge they take in its tail.", "The d shells of La and Y are wide enough to take in part of the neighbours' states, so their weight in the filled states and at the Fermi level can be too high.", "The f shell of La is empty in the free atom, so its count is mixed in from other states, and its weight in the filled states and at the Fermi level depends much on the projection."], "caution": "Some of these results are doubtful; see the notes after them.", "structure": {"cell": {"a": 4.169, "c": 12.481}, "sites": [["La", "2g", 0, 0, 0.3291], ["Y", "1a", 0, 0, 0], ["Pd", "1c", 0.5, 0.5, 0], ["Pd", "2e", 0, 0.5, 0.5], ["Pd", "2h", 0.5, 0.5, 0.3311], ["Pd", "4i", 0, 0.5, 0.1607]], "relaxed_in": "r²SCAN", "starting_structure": "a calculated one from the Alexandria database"}, "values": {"filled_shells": {"La 5d": {"electrons_per_atom": 2.2, "centre_eV": -2.96, "lower_mark_eV": -4.4, "upper_mark_eV": -0.7}, "La 4f": {"electrons_per_atom": 0.3, "centre_eV": -2.44, "lower_mark_eV": -3.9, "upper_mark_eV": -1.0}, "Y 4d": {"electrons_per_atom": 1.9, "centre_eV": -2.81, "lower_mark_eV": -4.3, "upper_mark_eV": -0.7}, "Pd 4d": {"electrons_per_atom": 9.3, "centre_eV": -2.66, "lower_mark_eV": -4.1, "upper_mark_eV": -1.2}}, "states_at_the_fermi_level_per_eV_per_atom": 0.24, "mean_states_per_eV_per_atom_in_ranges_from_the_fermi_level": {"−1.5 to 0 eV": 0.83, "−0.3 to 0 eV": 0.27, "0 to 0.3 eV": 0.22, "0 to 1.5 eV": 0.14}, "shares_at_the_fermi_level_percent": {"La 5d": 24, "Pd 4d": 18, "Y 4d": 10, "La 4f": 2, "the rest": 46}, "states_at_the_fermi_level_per_eV_per_atom_of_its_element": {"La 5d": 0.34, "La 4f": 0.027, "Y 4d": 0.28, "Pd 4d": 0.058}}, "ground_state": {"method": "r²SCAN", "program": "our DFT code", "energy_above_hull_meV_per_atom": 1, "magnetic_order": "none"}, "notes_on_the_results": {"notes": ["Within 1.5 eV of the Fermi level the density of states, per eV and atom and averaged over about 0.1 eV, is highest (1.55) at the lower end of that range. Within 1.5 eV of the Fermi level it is lowest (0.068) at the upper end of that range.", "The rest of the states lies in shells that aren't named, such as most elements' outer s, or in no orbital, as between the atoms. At the Fermi level it is so large that the named shells are a poor description. Most metals' empty p shells aren't projected on, so their neighbours' counts and shares take in part of that weight."]}, "run_times": {"this_property": ["Our DFT code, r²SCAN single point with density of states (12 atoms, 243 k-points, 1,536-point k-mesh for the density of states): 29 s on 16 vCPUs (AMD EPYC)."]}}